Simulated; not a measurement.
{"formula": "Hf3N4", "space_group": "I-43d", "property": "the elastic constants, and the bulk, shear and Young's moduli, in a hybrid", "method": {"name": "small strains in a hybrid, starting from the crystal as relaxed in HSEsol", "program": "dft", "run_in": "HSEsol", "as_run": ["The DFT code strained the relaxed crystal in HSEsol. Its stresses are corrected for a coarse k-mesh by runs of r²SCAN."], "in_general": "The crystal is strained slightly along each independent direction, in the hybrid that relaxed it and its own magnetic order. Each cell's atoms are relaxed on a coarse k-mesh, and r²SCAN's change of stress on a fine one corrects for that, except in a magnetic or correlated insulator, or where a strain nearly closes r²SCAN's gap. The moduli are Hill's means at 0 K. The DFT code relaxes the crystal and each strained cell's atoms, and gives the stresses. Our own scripts combine them and fit the constants."}, "notes": ["The DFT code strained the relaxed crystal in HSEsol. Its stresses are corrected for a coarse k-mesh by runs of r²SCAN."], "structure": {"cell": {"a": 6.641}, "sites": [["Hf", "12a", 0.375, 0, 0.25], ["N", "16c", 0.0682, 0.0682, 0.0682]], "relaxed_in": "HSEsol", "starting_structure": "a measured one from the Crystallography Open Database"}, "values": {"bulk_modulus_in_GPa": 257, "shear_modulus_in_GPa": 152, "Young's_modulus_in_GPa": 381}, "notes_on_the_results": {"notes": ["Elastic constants in GPa (atoms relaxed under strains of about 1%): C₁₁ = 476, C₁₂ = 147, C₄₄ = 144.", "A polycrystal, by Hill's mean: bulk modulus 257 GPa, shear modulus 152 GPa, Young's modulus 381 GPa, Poisson's ratio 0.25.", "Held at the hybrid's lattice and not its own, and with its atoms relaxed, r²SCAN gives a bulk modulus of 270 GPa and a shear modulus of 148 GPa."]}, "run_times": {"this_calculation": ["r²SCAN relaxation in a fixed cell for the elastic constants (14 atoms, 5×5×5 k-mesh, 3 steps): 9 s on 4 vCPUs (AMD EPYC).", "r²SCAN relaxation in a fixed cell for the elastic constants, 2 runs (14 atoms, 5×5×5 k-mesh): 12 s (4 steps) and 30 s (5 steps) on 16 vCPUs (Intel Xeon).", "HSEsol relaxation in a fixed cell for the elastic constants, 2 runs (14 atoms, 32 k-points, 4 steps): 93 s to 1.8 min each on 16 vCPUs.", "r²SCAN single point for the elastic constants, 4 runs (14 atoms): from 5 s (32 k-points) to 11 s (5×5×5 k-mesh) on 4 vCPUs (Intel Xeon), summing to 32 s.", "Together these used 68 vCPU-minutes."]}}